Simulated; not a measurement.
{"formula": "Tl2PbAt4", "space_group": "Cmmm", "property": "orbital make-up of the electronic states", "method": {"name": "r²SCAN+rVV10, with Löwdin's projections of the states", "program": "our DFT code", "known_error": "In our tests on 61 crystals, our DFT code and VASP agreed within 0.05 eV on a centre and 1 point on a share nine times in ten, but another choice of orbitals often changes a share by 10 to 60% of itself, and typically moves a centre by 0.1 eV, or by 0.3 for an early metal's d and 0.7 for a metal's p."}, "notes": ["Our DFT code projects the states on free atoms' orbitals, made orthogonal by Löwdin's method, and our own script averages over energy, so counts and shares are approximate.", "A shell's centre is the mean energy of the middle 80% of its filled states, over all its element's atoms, and its marks are the means around their 10% and 90% points. Its count includes its share of the bonds, so a formally empty shell has one too.", "Energies are from the valence-band top, and states are counted down to −17 eV. A shell may have gaps between its marks, so its centre is a mean and needn't be a level. Weight in a distant band can pull a mark far out, and the centre too.", "The shares of the highest filled and the lowest empty state are means over any states that are degenerate with them. Those within 0.3 eV can differ, since a flatter band nearby can outweigh that state.", "The rest of the states lies in shells that aren't named, such as most elements' outer s, or in no orbital, as between the atoms.", "These states are calculated without spin–orbit coupling, which would split At 6p, Pb 6p and Tl 6p, and could mix or swap the make-up of the band edges.", "The remaining notes are on the crystal's structure and ground state.", "Nearly all the compounds of At from which the hull is built are copies of like elements' compounds, so a missing competing phase is likelier than usual.", "Spin–orbit coupling, left out unless a result names it, is strong in At. In our r²SCAN tests it raised four astatides' formation energies by 0.2 eV per At atom, lowered KAtF₄'s by as much, and narrowed the astatides' gaps by up to 0.9 eV.", "The ground state's two gaps alone don't show whether spin–orbit coupling has inverted the bands.", "Without spin–orbit coupling, the gap in r²SCAN+rVV10 of a compound of Pb, Bi or Po can be far wider than the real one, as it is in PbTe and Bi₂Te₃.", "With spin–orbit coupling a gap in r²SCAN+rVV10 is usually too narrow, unless the bands are inverted, so it needn't be nearer the real one than the gap without."], "structure": {"cell": {"a": 10.101, "b": 13.897, "c": 4.771}, "sites": [["Tl", "4e", 0.25, 0.25, 0], ["Pb", "2c", 0.5, 0, 0.5], ["At", "4g", 0.2669, 0, 0], ["At", "4j", 0, 0.259, 0.5]], "relaxed_in": "r²SCAN+rVV10", "starting_structure": "a guess, made by putting other elements into another crystal's structure, with its cell estimated from like compounds, by learned potentials and a fit to DFT's volumes"}, "values": {"filled_shells": {"Tl 6s": {"electrons_per_atom": 2.0, "centre_eV": -4.7, "lower_mark_eV": -5.8, "upper_mark_eV": -0.8}, "Tl 6p": {"electrons_per_atom": 1.0, "centre_eV": -3.57, "lower_mark_eV": -14.2, "upper_mark_eV": -1.4}, "Pb 6s": {"electrons_per_atom": 2.0, "centre_eV": -7.98, "lower_mark_eV": -8.3, "upper_mark_eV": -3.1}, "Pb 6p": {"electrons_per_atom": 1.6, "centre_eV": -2.99, "lower_mark_eV": -9.4, "upper_mark_eV": -2.1}, "At 6p": {"electrons_per_atom": 5.2, "centre_eV": -1.99, "lower_mark_eV": -3.7, "upper_mark_eV": -1.0}}, "shares_within_0.3_eV_of_the_valence_band_top_percent": {"At 6p": 63, "Tl 6s": 32, "Tl 6p": 4, "the rest": 1}, "shares_within_0.3_eV_of_the_conduction_band_bottom_percent": {"Pb 6p": 51, "Tl 6p": 28, "At 6p": 10, "the rest": 11}, "shares_of_the_highest_filled_state_percent": {"At 6p": 64, "Tl 6s": 35, "the rest": 1}, "shares_of_the_lowest_empty_state_percent": {"Pb 6p": 65, "Tl 6p": 17, "At 6p": 7, "Tl 6s": 1, "the rest": 10}}, "ground_state": {"method": "r²SCAN+rVV10", "program": "our DFT code", "energy_above_hull_meV_per_atom": 45, "magnetic_order": "none"}, "run_times": {"this_property": ["Our DFT code, r²SCAN+rVV10 single point with density of states (7 atoms, 54 k-points, 588-point k-mesh for the density of states): 31 s on 16 vCPUs (Intel Xeon)."]}}